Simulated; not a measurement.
{"property": "binding of a point defect to a dislocation", "host": "Si", "host_structure": "diamond-cubic", "dislocation": "perfect screw dislocation", "burgers_vector": "1/2⟨110⟩, 3.85 Å long", "line": "⟨110⟩", "form": "glide set, reconstructed with a double period, which in r²SCAN lies 0.08 eV/Å above the lowest form found", "defect": "Zr in place of Si", "series": ["Substitutes for Si, and its vacancy, at the perfect screw dislocation (glide set) in Si, by defect", "Zr in place of Si at the dislocations of Si, by dislocation", "Substitutional Zr at the perfect screw dislocation (glide set) in diamond-cubic elements, by host"], "definition": "The defect's energy in the perfect crystal less that at its best place found at the core, each over the same cell without it, so that a positive value means attraction. The defect is defined by the atoms added and removed, and may take any shape. The main value has the Fermi level at the middle of each method's own gap, and on each side the charge that HSE06 makes stable there, among those found. The cores' own bands keep their filling.", "cell": "A periodic cell of 576 atoms, 15.4 Å long along the line, has two straight dislocations of opposite sign. Each lies 19 Å from the nearest other, and the cell was strained to cancel its mean stress, except along the line. They were begun undissociated, and the cell is too small for widely split partials. One dislocation takes the defect.", "method": "Plane-wave PAW DFT in our DFT code, at 0 K, with no vibrations or spin–orbit coupling. Every run has a cutoff of 330 eV (the middle of its fade, and below the program's default for many elements) and Gaussian smearing of 0.01 eV. r²SCAN relaxed the structures, at its own lattice. The values in HSE06 and a dielectric-dependent r²SCAN hybrid (8.5% exact exchange, which is 1/ε∞ in r²SCAN) are single points on those. Each supercell's energy follows our DFT code's search for lower electronic states, magnetic ones included. The reference is a perfect supercell of 576 atoms with the same length along the line. Forces are under 0.02 eV/Å, at the k-point (¼, ¼, ¼). Charged cells have Kumagai and Oba's correction, with r²SCAN's static permittivity (a mean of 11.7), and the two cells are aligned by the potential at the atoms farthest from the cores. A charge counts only where our own test finds its carriers bound to the defect, and not spread through the cell or along a core. A carrier that only a hybrid's own relaxation would trap is missed.", "search": "At the core the learned potential PET-MAD made 63 relaxations, from unlike sites and from random leaps. At each charge of the main search another learned potential relaxed 43 starts. DFT relaxed 7 structures: the lowest of those and some sites picked for their strain or bonding. The perfect crystal was searched likewise, with 6 in DFT.", "known_errors": "This kind of calculation missed its small check against measurements. In Si, r²SCAN binds neutral O 44% and neutral B 90% more strongly than measured, and neutral Au 53% more weakly, though measurements average over sites. A weaker check of sites, mostly against images of nitride alloys, passed with 9 of 10: in eight cases in GaN, AlN and diamond (four from one experiment) r²SCAN puts the solute on the observed side of the core, as its size alone would, and in GaN it picks the dislocation that gathers more Al, but not the one that gathers more Mg. Binding energies in other hosts, and the charge levels, are unchecked. In 15 repeats, a cell with 1.8 times the atoms changed r²SCAN's binding by 0.025 eV (3%) on average, and by up to 0.08 eV (20%) for a charged dopant in GaAs. In 5, a longer line changed it by 0.016 eV (1%) on average. In 29 random cases, two searches from different seeds, one twice as wide and neither with exchanges of atoms, gave main values within 0.05 eV in 25. For a vacancy and an interstitial in SiC they differed by 0.6 and 0.7 eV (19 and 66%). In 6 cases the energy at some charge differed by over 0.1 eV, so the other charges and the levels are less sure. On 67 bindings in 14 semiconductors, r²SCAN in VASP differed by 0.024 eV (2%) on average, and at most by 0.18 eV (43%), for Cu in InP. That leaves out five in which VASP ended in another spin state, and those in which it gave no value. In 58 tests of r²SCAN, PBEsol and RPBE on small cells, these settings gave forces within 0.5% of those at 600 eV with the default cores.", "charge": {"at_the_core": 0, "in_the_perfect_crystal": 0}, "binding_energy_eV": {"r²SCAN": 1.89, "HSE06": 1.96, "dielectric-dependent r²SCAN hybrid": 1.92}, "agreement": "All find attraction. They span 0.07 eV, or 4% of their mean size.", "by_charge": {"+2": {"r²SCAN at the core": "not calculated", "r²SCAN in the perfect crystal": "8 Si at 2.58–3.22 Å, 0.0 μB, and metastable, as freeing carriers to a band gains 0.40 eV"}, "+1": {"r²SCAN at the core": "not calculated", "r²SCAN in the perfect crystal": "leaves holes in a band"}, "0": {"r²SCAN at the core": "8 Si at 2.55–3.15 Å, 0.0 μB", "r²SCAN in the perfect crystal": "7 Si at 2.54–3.16 Å, 0.0 μB", "binding_eV": {"r²SCAN": 1.89, "HSE06": 1.96}}, "−2": {"r²SCAN at the core": "not calculated", "r²SCAN in the perfect crystal": "leaves electrons in a band"}}, "charge_levels": {"about": "Transitions between the charges that count, in eV above the perfect crystal's valence edge, so with no shallow, hydrogen-like ones. HSE06 has only the charges that r²SCAN makes stable in or near its gap, at the core or in the crystal. The core's are given only within the window in which the clean core stays neutral, as judged by the clean array's bands and by opening a bond to trap two carriers.", "r²SCAN": {"crystal's_gap": 0.77, "in_the_perfect_crystal": "none found", "window": [0.21, 0.57], "at_the_core": "none found", "binding_eV_with_the_Fermi_level_at_the_window's_ends": [1.89, 1.89]}, "HSE06": {"crystal's_gap": 1.15, "in_the_perfect_crystal": "none found", "window": [0.22, 0.95], "at_the_core": "none found", "binding_eV_with_the_Fermi_level_at_the_window's_ends": [1.96, 1.96]}}, "by_place": {"about": "r²SCAN's binding at each unlike place that it relaxed, with the charge 0 there and in the perfect crystal.", "columns": ["x from the core's middle (Å)", "y", "the clean site's volume (% over the crystal's)", "nearest atoms", "binding (eV)"], "rows": [[-0.1, -1.0, 4.5, "8 Si at 2.55–3.15 Å", 1.89], [1.0, 0.4, 4.7, "8 Si at 2.55–3.13 Å", 1.87], [1.1, 3.7, 1.9, "7 Si at 2.60–3.22 Å", 1.73], [0.1, -2.6, 4.9, "5 Si at 2.58–2.88 Å", 1.17], [-3.7, 0.8, -3.7, "7 Si at 2.60–3.16 Å", 0.67], [-9.3, -9.8, 0.1, "4 Si at 2.61 Å", -0.03, "between the dislocations"]]}, "structures_in_r²SCAN": {"about": "Of the main states. Atoms are given in Å from the guest, with z along the line, and at the core y normal to {111}. The crystal's nearest neighbours are 2.36 Å apart. A Löwdin charge depends on its basis, and suits only a comparison of the two places.", "clean_core": {"period_ang": 7.7, "in_7.70_ang_of_line": {"rings_of_3_4_5_or_7_atoms": {"5": 4, "7": 8}, "atoms_without_their_four_usual_neighbours": {}}, "shortest_and_longest_bonds_ang": {"Si–Si": [2.29, 2.52]}, "least_and_greatest_bond_angle_deg": [92, 126]}, "at_the_core": {"ang_from_the_core's_middle": 1.0, "clean_site's_Voronoi_volume_percent_over_the_crystal's": 4.5, "clean_site's_neighbours": {"Si": 4}, "electron's_potential_energy_at_the_clean_site_over_the_far_atoms'_eV": -0.15, "nearest_atoms": "8 Si at 2.55–3.15 Å", "ang_off_its_site": 1.07, "host_atoms_that_moved_over_0.3_bonds": 0, "Lowdin_charge_e": 0.54, "moment_added_to_the_cell_muB": 0.0, "atoms": ["Zr 0.00 0.00 0.00", "Si 0.79 -1.74 -1.69", "Si -0.46 1.58 -2.01", "Si 0.94 0.64 2.42", "Si -2.65 0.72 -0.73", "Si 2.52 1.22 -0.56", "Si 0.78 -1.73 2.37", "Si -2.64 -1.63 -0.21", "Si 1.87 -2.50 0.43", "Si -1.47 -2.41 1.87", "Si -1.47 -2.47 -2.03", "Si -0.75 1.61 3.63", "Si -0.58 3.86 -1.49"]}, "in_the_perfect_crystal": {"nearest_atoms": "7 Si at 2.54–3.16 Å", "ang_off_its_site": 0.89, "host_atoms_that_moved_over_0.3_bonds": 0, "Lowdin_charge_e": 0.62, "moment_added_to_the_cell_muB": 0.0, "relaxation_volume_from_the_cell's_pressure_ang3": 6.6, "atoms": ["Zr 0.00 0.00 0.00", "Si 1.29 0.17 -2.19", "Si 1.29 0.17 2.19", "Si -2.54 0.18 0.00", "Si 0.00 2.86 0.00", "Si -2.26 -2.20 0.00", "Si 1.14 -2.21 1.96", "Si 1.14 -2.21 -1.96", "Si -1.11 -2.99 -1.92", "Si -1.11 -2.99 1.92", "Si 2.23 -2.99 0.00", "Si -0.01 0.91 -3.95", "Si -0.01 0.91 3.95", "Si -3.44 0.91 -2.00", "Si -3.44 0.91 2.00", "Si 3.47 0.91 1.97", "Si 3.47 0.91 -1.97"]}}, "run_times": ["r²SCAN relaxation of the host alone in the dipole's cell, with a search for lower electronic states, in our DFT code (576 atoms): 301 s on 32 vCPUs (AMD EPYC).", "a search of a defect's sites and shapes, with the learned potential PET-MAD, 2 runs (576 atoms): 369 to 468 s each on 16 vCPUs (AMD EPYC).", "r²SCAN relaxation of the defect in the dipole's cell, with a search for lower electronic states, in our DFT code, 7 runs (576 atoms): 45 to 56 s each on one H100.", "relaxations with a learned potential, and not DFT, 7 runs (576 atoms): 4 to 8 s each on one shared H100.", "HSE06 single point of the defect in the dipole's cell, with a search for lower electronic states, in our DFT code (576 atoms): 59 s on one H100.", "HSE06 single point of the host alone in the dipole's cell, with a search for lower electronic states, in our DFT code (576 atoms): 44 s on one H200.", "r²SCAN relaxation of carriers that the clean core traps, in the dipole's cell, with a search for lower electronic states, in our DFT code, 2 runs (576 atoms): 362 to 719 s each on 32 vCPUs (AMD EPYC).", "dielectric-dependent r²SCAN hybrid single point of the defect in the dipole's cell, with a search for lower electronic states, in our DFT code (576 atoms): 78 s on one H100.", "dielectric-dependent r²SCAN hybrid single point of the host alone in the dipole's cell, with a search for lower electronic states, in our DFT code (576 atoms): 59 s on one H200.", "r²SCAN relaxation of the host alone in the perfect supercell, with a search for lower electronic states, in our DFT code (576 atoms): 321 s on 32 vCPUs (AMD EPYC).", "r²SCAN relaxation of the defect in the perfect supercell, with a search for lower electronic states, in our DFT code, 6 runs (576 atoms): 43 to 61 s each on one H100.", "HSE06 single point of the defect in the perfect supercell, with a search for lower electronic states, in our DFT code, 2 runs (576 atoms): 57 s each on one H100.", "HSE06 single point of the host alone in the perfect supercell, with a search for lower electronic states, in our DFT code (576 atoms): 47 s on one H100.", "dielectric-dependent r²SCAN hybrid single point of the defect in the perfect supercell, with a search for lower electronic states, in our DFT code (576 atoms): 70 s on one H100.", "dielectric-dependent r²SCAN hybrid single point of the host alone in the perfect supercell, with a search for lower electronic states, in our DFT code (576 atoms): 56 s on one H200."]}